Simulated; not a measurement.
{"formula": "Cu2SnS3", "space_group": "Cc", "property": "the optical frequencies, with the atoms that move in each", "method": {"name": "lattice dynamics at Γ, starting from the crystal as relaxed in HSE06", "program": "our DFT code", "as_run": ["Our DFT code calculated the vibrations at Γ by perturbation theory in HSE06, for the relaxed crystal. The force constants come from a coarser k-mesh than usual, on which soft polar vibrations come out too soft."], "in_general": "The harmonic frequencies at the zone centre of the primitive cell are calculated in the ground state's own method and magnetic order, for a metal or an insulator. They leave out the longitudinal shift, anharmonicity and the rest of the zone, so they can't show that a crystal is stable. Against 15 or more crystals' measurements, r²SCAN's and HSE06's highest frequency was typically 2 or 3% off, more if soft. Our DFT code gives the force constants, or VASP the forces on displaced atoms, from which our own scripts take them. The scripts impose the crystal's symmetry and the acoustic sum rule, and find the modes."}, "caution": "Some of these results are doubtful; see the notes after them.", "values": {"lowest_optical_vibration_at_Γ_in_cm⁻¹": null, "highest_vibration_at_Γ_without_the_longitudinal_shift_in_cm⁻¹": null}, "structure": {"cell": {"a": 6.679, "b": 11.583, "c": 6.696, "beta": 109.45}, "sites": [["Cu", "4a", 0, 0.083, 0], ["Cu", "4a", 0.0138, 0.248, 0.4997], ["Sn", "4a", 0.0263, 0.4082, 0.0186], ["S", "4a", 0.3794, 0.0863, 0.1249], ["S", "4a", 0.3816, 0.2561, 0.634], ["S", "4a", 0.4036, 0.4154, 0.1332]], "relaxed_in": "HSE06", "starting_structure": "a measured one from the Crystallography Open Database"}, "notes_on_the_results": {"notes": ["Our DFT code calculated the vibrations at Γ by perturbation theory in HSE06, for the relaxed crystal. The force constants come from a coarser k-mesh than usual, on which soft polar vibrations come out too soft.", "This tool's values are printed only as calculated, and are too unsure to count as results. It has a soft vibration that may be polar, which may need a finer k-mesh than is used for a cell of this size.", "Optical vibrations at Γ in cm⁻¹, each with the element that has the largest share of its kinetic energy: 56 (63% Cu), 59 (62% Cu), 64 (79% Cu), 72 (64% Cu), 76 (79% Cu), 78 (58% Cu), 85 (65% Cu), 86 (68% Cu), 94 (52% Cu), 94 (58% Cu), 118 (57% Cu), 129 (50% Cu), 139 (78% Cu), 141 (83% Cu), 146 (58% Cu), 210 (88% S), 213 (86% S), 231 (73% S), 242 (78% S), 246 (79% S), 263 (92% S), 264 (94% S), 264 (82% S), 272 (86% S), 288 (89% S), 290 (94% S), 307 (87% S), 311 (91% S), 317 (96% S), 354 (89% S), 356 (88% S), 372 (79% S), 374 (79% S).", "Each element's frequency in cm⁻¹, if one of its atoms moved in every primitive cell, all in step, with the other atoms held, as a root mean square over sites and directions: Cu 119, Sn 172 and S 272. The root mean square of all the frequencies at Γ, with the three acoustic ones as zero, is 216 cm⁻¹."]}, "run_times": {"this_calculation": ["Our DFT code, HSE06 DFPT Γ-point phonons with their ground state (12 atoms, 3×3×3 k-mesh): 5.7 min on 16 vCPUs (AMD EPYC)."]}}